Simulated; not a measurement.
{"formula": "(NF4)(BF4)", "space_group": "Pbcm", "property": "electric field gradients and quadrupole couplings", "method": {"name": "r²SCAN+rVV10", "program": "dft", "known_error": "In our tests on 74 crystals, 83 quadrupole couplings of various elements lay typically 10% from the measured ones, and within 25% four times in five, though small ones can be far off."}, "notes": ["The gradients are for atoms at rest. Vzz is the tensor's principal value of largest size. A coupling is the size of eQVzz/h, for the isotope's tabulated quadrupole moment Q (Stone, IAEA, INDC(NDS)-0833, 2021). A site's number counts its element's sites in the structure's order.", "The remaining notes are on the crystal's structure and ground state.", "In a crystal of molecules, the gap in r²SCAN+rVV10 was typically 35 to 45% narrower than by G₀W₀ in our tests."], "structure": {"cell": {"a": 4.956, "b": 9.836, "c": 9.531}, "sites": [["B", "4d", 0.0982, 0.0126, 0.25], ["N", "4c", 0.4727, 0.25, 0], ["F", "4d", 0.1841, 0.5052, 0.25], ["F", "4d", 0.1738, 0.1507, 0.25], ["F", "8e", 0.1997, 0.5507, 0.6296], ["F", "8e", 0.3193, 0.1588, 0.5612], ["F", "8e", 0.3738, 0.6896, 0.0939]], "relaxed_in": "r²SCAN+rVV10", "starting_structure": "a calculated one from the Materials Project"}, "values": {"sites": {"B": {"Vzz_1e21_V_per_m2": 0.07, "asymmetry": 0.19, "Vzz_axis": "towards a neighbouring F", "isotope": "11B", "quadrupole_coupling_size_MHz": 0.068, "highest_NQR_line_MHz": 0.034}, "N": {"Vzz_1e21_V_per_m2": 0.1, "asymmetry": 0.15, "isotope": "14N", "quadrupole_coupling_size_MHz": 0.05, "highest_NQR_line_MHz": 0.039}, "F1": {"Vzz_1e21_V_per_m2": 13.9, "asymmetry": 0.01}, "F2": {"Vzz_1e21_V_per_m2": 13.9, "asymmetry": 0.07}, "F3": {"Vzz_1e21_V_per_m2": 14.5, "asymmetry": 0.03}, "F4": {"Vzz_1e21_V_per_m2": 47.4, "asymmetry": 0.01}, "F5": {"Vzz_1e21_V_per_m2": 47.3, "asymmetry": 0.01}}}, "ground_state": {"method": "r²SCAN+rVV10", "program": "dft", "energy_above_hull_meV_per_atom": 0, "magnetic_order": "none"}, "notes_on_the_results": {"notes": ["By Löwdin's projections, B's p orbital along the axis of Vzz holds 0.51 electrons, and the two across it 0.51 each on average. These counts move charge from anions to cations, so they compare only between sites with like neighbours, and to about 0.03 electron. In our tests an imbalance of under 0.2 electron followed the gradient poorly."]}, "run_times": {"this_property": ["r²SCAN+rVV10 single point with electric field gradients (40 atoms, 90 k-points): 28 s on 16 vCPUs (Intel Xeon).", "r²SCAN+rVV10 single point (40 atoms, 90 k-points): 21 s on 16 vCPUs (Intel Xeon).", "Together these used 13 vCPU-minutes."]}}